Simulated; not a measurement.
{"formula": "C14H11BrN2O4", "space_group": "P-1", "property": "effective masses", "method": {"name": "r²SCAN+rVV10 without spin–orbit coupling or phonons, as the bare bands' conductivity masses, averaged over each edge's carriers at 300 K", "program": "The DFT code and BoltzTraP2 26.3.1"}, "notes": ["A carrier's mass is the harmonic mean over directions.", "The distance to the next band is the least at one k-point, among the states within 0.1 eV of the edge.", "Values are capped at 50 mₑ. A heavier mass is only rough, and the interpolation's noise can make it far too light.", "Coordinates of k are in the reciprocal axes of the conventional cell."], "caution": "The crystal's structure or ground state is in some doubt; see the notes after the results.", "structure": {"cell": {"a": 5.999, "b": 7.595, "c": 14.105, "alpha": 91.1, "beta": 85.85, "gamma": 78.97}, "sites": [["C", "2i", 0.0167, 0.0899, 0.1087], ["C", "2i", 0.0409, 0.3569, 0.3444], ["C", "2i", 0.0535, 0.4318, 0.2559], ["C", "2i", 0.1097, 0.0399, 0.7162], ["C", "2i", 0.1148, 0.9093, 0.2446], ["C", "2i", 0.1366, 0.4593, 0.7767], ["C", "2i", 0.1676, 0.6135, 0.601], ["C", "2i", 0.1765, 0.9772, 0.1573], ["C", "2i", 0.2073, 0.869, 0.8525], ["C", "2i", 0.2327, 0.1833, 0.4628], ["C", "2i", 0.2727, 0.9304, 0.7646], ["C", "2i", 0.276, 0.7851, 0.2997], ["C", "2i", 0.3477, 0.42, 0.721], ["C", "2i", 0.3566, 0.5036, 0.6337], ["H", "2i", 0.0663, 0.1457, 0.042], ["H", "2i", 0.1418, 0.0715, 0.4638], ["H", "2i", 0.1554, 0.0906, 0.6477], ["H", "2i", 0.1543, 0.285, 0.5172], ["H", "2i", 0.1851, 0.6752, 0.5329], ["H", "2i", 0.2117, 0.4058, 0.2115], ["H", "2i", 0.3505, 0.9469, 0.1258], ["H", "2i", 0.4105, 0.1355, 0.476], ["H", "2i", 0.447, 0.892, 0.7343], ["H", "2i", 0.4878, 0.7236, 0.1777], ["H", "2i", 0.5169, 0.481, 0.5912], ["O", "2i", 0.0872, 0.5745, 0.0877], ["O", "2i", 0.2373, 0.258, 0.3709], ["O", "2i", 0.2371, 0.7664, 0.3853], ["O", "2i", 0.2649, 0.292, 0.9055], ["N", "2i", 0.1023, 0.3883, 0.8705], ["N", "2i", 0.4656, 0.6944, 0.2472], ["Br", "2i", 0.4306, 0.7264, 0.9214]], "relaxed_in": "r²SCAN+rVV10", "starting_structure": "a measured one from the Crystallography Open Database"}, "values": {"electron_mass_mₑ": 7.8, "electron_masses_by_direction_mₑ": {"at 9° from the normal to the ab plane": 4.0, "at 9° from a": 13, "at 2° from the normal to the ac plane": 17}, "electron_density_of_states_mass_mₑ": 7.1, "effective_density_of_conduction_states_at_300_K_per_cm3": 4.8e+20, "conduction_bottom_at": "zone-boundary point k = (0, 0.5, 0)", "distance_to_the_next_conduction_band_eV": 0.08, "hole_mass_mₑ": 7.6, "hole_masses_by_direction_mₑ": {"at 3° from a": 2.9, "at 10° from the normal to the ac plane": 27, "at 7° from the normal to the ab plane": "over 50"}, "hole_density_of_states_mass_mₑ": 8.2, "effective_density_of_valence_states_at_300_K_per_cm3": 5.9e+20, "valence_top_at": "Γ", "distance_to_the_next_valence_band_eV": 0.0}, "ground_state": {"method": "r²SCAN+rVV10", "program": "dft", "energy_above_hull_meV_per_atom": 369, "magnetic_order": "none"}, "notes_on_the_results": {"notes": ["Holes, whose edge lies at Γ: 2.91 mₑ at 3° from a, 26.7 at 10° from the normal to the ac plane and 74 at 7° from the normal to the ab plane, with a harmonic mean of 7.61. Their density-of-states mass, with all bands and valleys, is 8.17 mₑ. At the edge's own wavevector, the next band lies 0.09 eV lower. Among the states within 0.1 eV of the edge, that vertical distance falls to zero.", "The remaining notes are on the crystal's structure and ground state.", "In our tests on crystals of molecules, so narrow a gap in r²SCAN+rVV10 was typically 25 to 40% narrower than HSE06's, which may itself be too narrow."], "on_the_method": {"known_error": "We have no test on crystals of molecules or on bands as narrow as its electrons' and holes', whose masses depend strongly on the functional, and whose real carriers often hop as small polarons."}}, "run_times": {"this_property": ["r²SCAN+rVV10 single point with band energies, 6 runs (64 atoms, 18 k-points): from 11 s (bands at 1 k-point) to 2.1 min (bands at 320 k-points) on 16 vCPUs (Intel Xeon), summing to 6.2 min.", "BoltzTraP2, band interpolation and Boltzmann transport (64 atoms, 4 bands, 391 irreducible k-points): 4 s on 4 vCPUs (AMD EPYC).", "Together these used 99 vCPU-minutes."]}}